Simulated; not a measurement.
{"compound": "Y(C15H26NSi)(C4H14NSi2)2", "formula": "C23H54N3Si5Y", "g_per_mol": 602.0, "ligands_with_charges_guessed_from_their_bond_lengths": {"C15H26NSi": "Cc1c(C)c(C)[c-]([Si](C)(C)N2CCCC2)c1C, bound by 5 C and 1 N", "C4H14NSi2": "C[SiH](C)[N-][SiH](C)C, bound by 1 H and 1 N"}, "crystal": "The start is a measured structure (at 220 K, Luo et al., 2013, doi:10.1039/c3nj00214d; COD 7053073). As it's used here, it's in P2_1/c and is made of molecules, with 4 C23H54N3Si5Y in a primitive cell.", "method": "Plane-wave PAW DFT in VASP 6.6.1, at 520 eV, without spin–orbit coupling. rev-vdW-DF2 relaxed the crystal, with its cell and in its starting symmetry unless a mode at Γ proved clearly unstable, and the free molecule. r²SCAN-D4, r²SCAN+rVV10 and, in all but the dearest crystals, PBE0-D4 are single points on those structures. The compound is taken to stay this crystal and to evaporate whole: melting, other crystal forms, the loss of a ligand and decomposition weren't calculated, so a value doesn't show that it can be sublimed. Each molecule is in a cube that keeps it over 9 Å from its images, with a dipole correction. The crystal's k-mesh is 2×1×1 for its energies, in a primitive cell of 10.0×16.9×19.0 Å, and repeats over at least 10.5 Å for its relaxation. PBE0's exact exchange is cut off at 7 Å in both phases. No larger or smaller molecule was tried in the vapour. Its vibrations weren't calculated, so it has no vapour pressure, and the crystal's stability is untested.", "known_errors": ["In a check against measurements, rev-vdW-DF2 met our marks for enthalpies and temperatures, but missed our mark for changes between like compounds. They're mostly halides, carbonyls, cyclopentadienyls and β-diketonates, with no amide or alkoxide. Some vibrations, single points and gases' shapes were redone after its first scores.", "On 69 measured crystals the enthalpy's mean error was 13% in rev-vdW-DF2, 13% in r²SCAN-D4, 19% in r²SCAN+rVV10 and 11% in PBE0-D4, with biases of +8%, +3%, +17% and +3%. Part of that is the measurements', as two of one compound differ by 13% on average, in the 39 that have several. In rev-vdW-DF2 the change between 92 like pairs was off by 14 kJ/mol (81% of its mean size), with the right sign in 40 of the 53 changes of 10 kJ/mol or more.", "On 29, the kelvins at which a measured pressure is reached were off by 8%, 12%, 8% and 12%, in that order of methods, and the pressures by a mean 1.0, 1.6, 1.0 and 1.7 powers of ten. For the 16 metal-organics, hypothetical packings included, log10 of the calculated pressure over the measured one averaged +1.2, +1.9, +0.1 and +2.4, and 9 M(acac)3's entropies of sublimation were 12 to 20% too high, which r²SCAN+rVV10's high enthalpies offset.", "Hypothetical packings were off by 24% in 25 enthalpies and 15% in 6 temperatures, in rev-vdW-DF2. The worst temperature, ZrBr4's, was off by -44%.", "A second DFT program, our DFT code, repeated 44 early crystals' static energies on the same structures. It differed by a mean 1.5% in r²SCAN+rVV10, but was always lower in rev-vdW-DF2: by 4 to 7% for compounds with carbon, and by up to 18% for halides.", "In small crystals, 680 eV (six tested) or finer grids (five) moved the static energies by 0.6% at most. Another 3 Å on the least vacuum and the mesh's least repeat (eleven) moved them by up to 0.3%, or 2% in SbI3. A larger cell for the vibrations moved six crystals' entropies by up to 1.6%, and their lowest optical modes by up to 7%, but in 39 whose first cell had forces of over 0.04 eV/Å it moved the entropy by up to 6%, and in 17 of those a low mode by 10 to 58%. ", "For a random 30 early molecules of over 35 atoms, a longer search of the gas's shapes, from another seed, gained at most 0.6 kJ/mol (0.3% of the static energy). "], "spin": {"net_unpaired_electrons": "0", "about": "No other spin of the crystal's own molecule was calculated."}, "sublimation": [{"change": "Y(C15H26NSi)(C4H14NSi2)2, crystal → Y(C15H26NSi)(C4H14NSi2)2, gas", "static_energy_kJ_per_mol": {"rev-vdW-DF2": 167.8, "r²SCAN-D4": 146.6, "r²SCAN+rVV10": 169.7, "PBE0-D4": 144.3, "range": "25.4 kJ/mol, 16% of their mean size"}, "enthalpy_at_298_K_kJ_per_mol_guessed_as_2RT_less": {"rev-vdW-DF2": 162.8, "r²SCAN-D4": 141.6, "r²SCAN+rVV10": 164.7, "PBE0-D4": 139.3, "range": "25.4 kJ/mol, 17% of their mean size"}}], "parts_of_the_first_static_energy_kJ_per_mol": {"parting_the_rigid_molecules_in_rev-vdW-DF2": 178.7, "their_relaxing_in_the_gas_in_rev-vdW-DF2": -10.9, "the_D4_term_of_r²SCAN-D4": 106.0, "the_D4_term_of_PBE0-D4": 168.2}, "in_rev-vdW-DF2": {"mean_bonds_Å": {"measured": {"Y–N": 2.392, "Y–C": 2.683}, "relaxed_crystal": {"Y–N": 2.386, "Y–C": 2.68}, "gas": {"Y–N": 2.387, "Y–C": 2.685}}, "crystal": {"density_g_per_cm3": 1.248, "short_contacts_between_molecules_Å": {"C···H": 2.7, "H···H": 2.19, "Si···H": 3.33}, "space_group": "P2_1/c", "hall_symbol": "-P 2ybc", "cell_Å_and_degrees": [10.019, 19.038, 18.619, 90.0, 115.525, 90.0], "fractional_sites": "Y 0.3187 0.1470 0.1866; Si 0.7228 0.1110 0.2976; Si 0.4101 0.3237 0.1458; Si 0.5286 0.1893 0.3559; Si 0.1527 0.2842 0.1836; Si 0.1082 0.0028 0.1606; N 0.5538 0.1450 0.2824; N 0.2964 0.2646 0.1615; N 0.2115 0.0538 0.2510; C 0.4827 0.1024 0.0389; C 0.1972 0.2008 0.9734; C 0.4339 0.9787 0.1355; C 0.9604 0.1345 0.0221; C 0.1365 0.0162 0.3506; C 0.2935 0.9869 0.3755; C 0.1298 0.0783 0.2968; C 0.3415 0.0144 0.3118; C 0.7602 0.0242 0.3517; C 0.8803 0.1726 0.3571; C 0.5837 0.2801 0.1523; C 0.3204 0.3752 0.0497; C 0.5934 0.1441 0.4553; C 0.5959 0.2824 0.3756; C 0.1960 0.3427 0.2722; C 0.9788 0.3188 0.1006; C 0.1501 0.9066 0.1813; C 0.9041 0.0132 0.1283; C 0.3515 0.0949 0.0572; C 0.2208 0.1372 0.0249; C 0.3262 0.0379 0.0993; C 0.1143 0.1061 0.0465; C 0.1777 0.0438 0.0927; H 0.4739 0.0660 0.9908; H 0.5882 0.0911 0.0906; H 0.4906 0.1558 0.0181; H 0.1312 0.1887 0.9098; H 0.3031 0.2224 0.9789; H 0.1401 0.2430 0.9895; H 0.4016 0.9318 0.0968; H 0.4429 0.9617 0.1939; H 0.5460 0.9937 0.1440; H 0.9389 0.1529 0.0724; H 0.9407 0.1795 0.9818; H 0.8761 0.0943 0.9903; H 0.1162 0.0318 0.4020; H 0.0523 0.9768 0.3162; H 0.2962 0.9292 0.3792; H 0.3690 0.0067 0.4349; H 0.0170 0.0948 0.2565; H 0.1877 0.1242 0.3334; H 0.4369 0.0499 0.3384; H 0.3753 0.9717 0.2835; H 0.7699 0.0313 0.4126; H 0.6700 0.9865 0.3210; H 0.8639 0.0002 0.3566; H 0.8705 0.2233 0.3265; H 0.9887 0.1498 0.3686; H 0.8820 0.1836 0.4157; H 0.6444 0.2559 0.2113; H 0.6572 0.3187 0.1432; H 0.5600 0.2383 0.1074; H 0.3031 0.3433 0.9970; H 0.3910 0.4204 0.0514; H 0.2122 0.3962 0.0416; H 0.5437 0.0920 0.4522; H 0.5671 0.1766 0.4965; H 0.7145 0.1373 0.4822; H 0.7167 0.2845 0.3965; H 0.5700 0.3061 0.4222; H 0.5447 0.3149 0.3217; H 0.2868 0.3222 0.3266; H 0.0981 0.3500 0.2840; H 0.2297 0.3949 0.2599; H 0.9957 0.3733 0.0859; H 0.8869 0.3191 0.1183; H 0.9448 0.2869 0.0463; H 0.2600 0.8901 0.1881; H 0.0672 0.8768 0.1313; H 0.1391 0.8910 0.2357; H 0.8660 0.0676 0.1263; H 0.8700 0.9832 0.1684; H 0.8457 0.9906 0.0681; H 0.7275 0.0987 0.2187; H 0.4608 0.3794 0.2101; H 0.3592 0.1926 0.3211; H 0.1132 0.2101 0.2030"}, "gas": {"Y(C15H26NSi)(C4H14NSi2)2": {"search": "The learned potential OrbMol-v2 relaxed 32 shaken starts, with any groups turned, and no other isomer tried. DFT relaxed the shape that it has in the crystal's start, and the potential's lowest. They ended within 0.3 kJ/mol.", "ligand_atoms_at_bonding_distance": "Y has 5 C and 2 H and 3 N", "dipole_D": 4.86, "structure_Å": "Y -0.077 -0.207 -0.061; Si -2.503 2.546 0.419; Si -1.656 -2.323 2.490; Si -0.211 1.831 2.247; Si 1.302 -2.232 1.761; Si 2.039 0.309 -2.598; N -1.166 1.552 0.850; N -0.325 -1.791 1.543; N 2.061 1.058 -0.933; C -3.342 -0.621 -2.065; C -1.883 -3.287 -1.359; C -1.203 1.477 -3.142; C 1.172 -3.022 -2.078; C 4.171 2.164 -0.616; C 3.127 3.252 -0.971; C 3.320 0.976 -0.143; C 1.764 2.523 -0.891; C -1.968 4.166 -0.391; C -3.604 2.983 1.889; C -3.227 -1.409 2.002; C -1.971 -4.182 2.395; C 0.400 3.599 2.515; C -0.887 1.253 3.899; C 2.114 -1.707 3.374; C 1.764 -4.026 1.432; C 2.244 1.605 -3.946; C 3.516 -0.842 -2.750; C -1.851 -0.793 -2.078; C -1.191 -2.027 -1.785; C -0.883 0.119 -2.578; C 0.179 -1.891 -2.114; C 0.399 -0.547 -2.598; H -3.811 -1.294 -2.805; H -3.641 0.405 -2.313; H -3.788 -0.859 -1.086; H -2.176 -3.897 -2.233; H -2.803 -3.070 -0.796; H -1.245 -3.910 -0.716; H -1.262 1.440 -4.245; H -0.452 2.240 -2.892; H -2.168 1.849 -2.771; H 1.988 -2.883 -1.352; H 0.669 -3.964 -1.818; H 1.639 -3.165 -3.066; H 4.884 2.493 0.154; H 4.755 1.881 -1.506; H 3.303 3.663 -1.976; H 3.153 4.094 -0.264; H 3.807 0.000 -0.271; H 3.069 1.088 0.927; H 1.267 2.752 0.062; H 1.069 2.811 -1.690; H -1.406 4.798 0.316; H -1.324 3.987 -1.266; H -2.844 4.743 -0.732; H -3.977 2.080 2.398; H -4.478 3.567 1.556; H -3.067 3.593 2.635; H -4.047 -1.641 2.701; H -3.560 -1.700 0.992; H -3.069 -0.320 2.003; H -2.800 -4.460 3.068; H -1.085 -4.757 2.707; H -2.239 -4.502 1.377; H 0.805 4.079 1.613; H 1.182 3.616 3.293; H -0.432 4.226 2.878; H -1.148 0.185 3.894; H -1.790 1.826 4.166; H -0.141 1.415 4.696; H 1.961 -0.636 3.570; H 3.197 -1.912 3.365; H 1.674 -2.268 4.215; H 2.851 -4.140 1.283; H 1.249 -4.430 0.549; H 1.484 -4.646 2.300; H 2.134 1.100 -4.921; H 3.252 2.049 -3.915; H 1.508 2.420 -3.921; H 3.610 -1.572 -1.935; H 4.448 -0.256 -2.797; H 3.435 -1.409 -3.692; H -3.368 1.824 -0.571; H -1.411 -2.042 3.955; H 1.023 0.969 1.944; H 1.961 -1.389 0.643"}}}, "run_times": ["r²SCAN single point on a molecule, to choose its spin, in VASP (86 atoms): 72 s on 32 vCPUs (AMD EPYC).", "rev-vdW-DF2 relaxation of a crystal and its cell in VASP (344 atoms): 8,266 s on 32 vCPUs (Intel Xeon).", "single points on a crystal, up to r²SCAN+rVV10, in VASP (344 atoms): 1,530 s on 32 vCPUs (AMD EPYC).", "single points on a crystal, up to PBE0, in VASP (344 atoms): 4,712 s on 32 vCPUs (AMD EPYC).", "rev-vdW-DF2 single point on a molecule in its crystal's shape, in VASP (86 atoms): 129 s on 32 vCPUs (AMD EPYC).", "a search of a molecule's shapes, with the learned potential OrbMol-v2 (86 atoms): 486 s on 8 vCPUs (AMD EPYC).", "rev-vdW-DF2 relaxation of a molecule in VASP, 2 runs (86 atoms): 1,367 to 2,582 s each on 32 vCPUs (AMD EPYC).", "single points on a molecule, up to r²SCAN+rVV10, in VASP (86 atoms): 784 s on 32 vCPUs (AMD EPYC).", "single points on a molecule, up to PBE0, in VASP (86 atoms): 437 s on 32 vCPUs (AMD EPYC)."]}